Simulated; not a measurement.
{"formula": "AgInGeTe4", "space_group": "I-4", "property": "point defect", "of": {"defect": "Ag vacancy"}, "method": {"name": "DD-RSH-CAM supercell at one k-point, with the atoms held where r²SCAN+rVV10 left them after a search in PBEsol, and corrected for its size", "program": "VASP 6.6.1, with our DFT code for the band gap and the permittivities, and pydefect 0.10.1 for the correction"}, "notes": ["Charges from +1 to −1 were calculated, in a supercell of 56 atoms whose images lie 12.3 Å apart. There, at one mean-value k-point, away from Γ, VASP relaxed eight defect structures with PBEsol, and then, with r²SCAN+rVV10, the best at each charge that the defect held. A relaxation stops, often at its first step in the second functional, once it is predicted to gain under 4 meV more in the first or 8 meV in the second, and that gain is counted. One that runs out of steps may have up to 50 meV left. The size correction (after Kumagai and Oba) uses a static permittivity of 13.3 to 14.3 by axis.", "A shallow level's depth isn't the hybrid's own, since the model takes its mass and permittivity from the study in r²SCAN.", "The remaining notes are on the crystal's structure and ground state.", "r²SCAN+rVV10 puts Cu's and Ag's filled d levels too high, so such a compound's gap is typically 0.6 to 1.1 eV too narrow, and can close.", "With spin–orbit coupling a gap in r²SCAN+rVV10 is usually too narrow, so it needn't be nearer the real one than the gap without."], "caution": "Some of these results are doubtful; see the notes after them.", "values": {"host_band_gap_eV": 1.4, "stable_charges": [0, -1], "transition_levels": [{"charges": "0/-1", "above_valence_band_eV": 0.03, "below_conduction_band_eV": 1.37, "kind": "shallow acceptor"}]}, "structure": {"cell": {"a": 6.145, "c": 11.901}, "sites": [["Ag", "2a", 0, 0, 0], ["In", "2c", 0, 0.5, 0.25], ["Ge", "2b", 0, 0, 0.5], ["Te", "8g", 0.2054, 0.2677, 0.6329]], "relaxed_in": "r²SCAN+rVV10", "starting_structure": "a guess, made by putting other elements into another crystal's structure, and relaxing or resizing it with learned potentials"}, "ground_state": {"method": "r²SCAN+rVV10", "program": "our DFT code", "energy_above_hull_meV_per_atom": 0, "magnetic_order": "none"}, "notes_on_the_results": {"notes": ["VASP then ran DD-RSH-CAM on two of the defect's structures and on the perfect cell, with the atoms held. Those are the states that were stable in r²SCAN or might become so, and the hybrid hasn't tested any other charge. The valence-band top is the perfect cell's highest level, moved by r²SCAN's step from its k-point to the true top, and the gap of 1.4 eV is DD-RSH-CAM's by our DFT code. These values leave out spin–orbit coupling, which narrows the ground state's gap by 0.24 eV. DD-RSH-CAM's share of exact exchange falls from 100% at short range to 9% at long range, which is the inverse of the crystal's electronic permittivity, and is half way between at 0.4 Å.", "As the Fermi level rises through the gap, the defect's charge goes from 0 to −1. (0/−1) is shallow: no deeper state of its hole was found, and a hydrogen-like model with a calculated band mass of 0.42 free-electron masses binds it by roughly 0.031 eV. No positive state was found to be stable in the gap.", "Counting from the valence-band top, the study from r²SCAN+rVV10's energies, in HSE06's gap of 1.3 eV, has (0/−1) shallow, about 0.031 eV from the valence-band top by a hydrogen-like model.", "At a charge of −1, its 4 nearest Te (at first 2.80 Å away) move about 0.15 Å inwards.", "In DD-RSH-CAM some of the charge is in a band at a charge of 0, so that state is left out.", "These further numbers aren't settled. A state at a charge of 0 isn't counted, since some of the charge is in a band. If it is counted, then by DD-RSH-CAM's own states, at 0 and −1, (0/−1) lies 0.14 eV above the valence-band top. The energy of so spread a hole depends on the cell. At its one k-point, the perfect crystal's highest filled level lies 0.12 eV below the valence-band top, and the hole gains up to 0.14 eV by exchange with itself."], "on_the_method": {"known_error": "This sort of defect wasn't checked systematically, but donors' levels deeper than 0.1 eV were 0.4 eV from measured ones on average, and anion vacancies' 0.2 eV."}}, "run_times": {"this_property": ["Our DFT code, r²SCAN DFPT permittivity and Born charges with their ground state (7 atoms, 5×5×5 k-mesh, 7×7×7 k-mesh for the density and further k-points of its own for the field's response): 69 s on 16 vCPUs (AMD EPYC).", "Our DFT code, RPA@r²SCAN dielectric matrix at one q-point with its ground state (7 atoms, 4 k-points, 937 empty bands, 150 eV screening cutoff): 18 s on 16 vCPUs (AMD EPYC).", "Our DFT code, DD-RSH-CAM single point, 2 runs (7 atoms, 75 k-points): 49 to 57 s each on 16 vCPUs (AMD EPYC).", "Our DFT code, DD-RSH-CAM's screened stand-in single point with band energies (7 atoms, 75 k-points, bands at 2 k-points): 84 s on 16 vCPUs (AMD EPYC).", "Our DFT code, r²SCAN single point, 2 runs (7 atoms): 10 s (4×4×4 k-mesh) and 28 s (200 k-points) on 4 vCPUs (AMD EPYC).", "Our DFT code, r²SCAN single point with band energies, 2 runs (7 atoms, 5×5×5 k-mesh): 14 s (bands at 6 k-points) and 27 s (bands at 87 k-points) on 4 vCPUs (AMD EPYC).", "Our DFT code, HSE06 single point with band energies (7 atoms, 75 k-points, bands at 2 k-points): 72 s on 16 vCPUs (AMD EPYC).", "Our DFT code, HSE06 single point (7 atoms, 75 k-points): 80 s on 16 vCPUs (AMD EPYC).", "Our DFT code, r²SCAN single point with band energies (7 atoms, 75 k-points, bands at 4 k-points): 8 s on 4 vCPUs (AMD EPYC).", "Our DFT code, r²SCAN DFPT Γ-point phonons, permittivity and Born charges with their ground state (7 atoms, 5×5×5 k-mesh, 7×7×7 k-mesh for the density and further k-points of its own for the field's response): 2.8 min on 16 vCPUs (AMD EPYC).", "pydefect, finite-size charge corrections, 8 runs: 2 s each on 4 vCPUs, summing to 16 s.", "Its runs, timed or not, include those on the perfect crystal, and the semilocal search for the defect's structures."]}}